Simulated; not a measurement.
{"material": "amorphous Si₆₁Ti₃₀Nb₉ oxide", "nominal_atomic_percent": {"Nb": 2.96, "O": 67.16, "Si": 20.03, "Ti": 9.85}, "how_its_cells_were_made": "The learned potential PET-MAD-S 1.6 cooled 6 melts of about 98 atoms (starting temperature 3800 to 4400 K) at 83 to 97 K/ps, with its pressure corrected to DFT's, to 45% of their starting temperature, and then to 300 K in a few ps. VASP, in r²SCAN+rVV10 without spin, then relaxed each glass's atoms and volume at 0 K. Springs kept the hot anions from pairing. So fast a quench leaves more disorder than a real glass has, and the composition may really crystallise or unmix.", "cell": "Number 6 of 6. One cell's values scatter about the glass's.", "atoms_in_the_cell": {"Nb": 4, "O": 70, "Si": 20, "Ti": 10}, "structure": {"method": "A learned potential's quench, last relaxed in r²SCAN+rVV10 by our DFT code.", "cubic_cell_side_angstrom": 11.45, "positions_angstrom": {"Nb": [[10.58, 2.23, 5.16], [4.27, 3.74, 7.63], [1.43, 3.82, 6.33], [0.29, 8.19, 5.59]], "O": [[10.31, 7.95, 3.12], [5.79, 2.2, 10.79], [4.73, 8.62, 10.24], [10.34, 6.9, 5.74], [10.81, 10.02, 9.45], [6.9, 4.62, 11.05], [7.42, 8.23, 10.73], [3.48, 0.08, 10.3], [11.38, 0.47, 0.1], [9.3, 3.81, 1.14], [3.71, 6.85, 8.6], [8.16, 7.96, 6.52], [10.75, 2.86, 9.18], [1.92, 9.64, 8.92], [1.2, 6.97, 3.9], [2.46, 3.52, 8.44], [8.31, 9.69, 8.6], [8.86, 9.96, 3.97], [9.27, 1.19, 1.51], [0.48, 5.04, 7.52], [6.1, 8.94, 7.84], [0.39, 3.91, 4.85], [10.19, 10.18, 1.67], [2.97, 5.22, 6.49], [3.62, 4.82, 3.56], [9.14, 6.72, 0.5], [7.74, 3.06, 9.1], [8.04, 5.41, 5.81], [0.27, 7.57, 8.99], [5.26, 4.15, 9.16], [0.52, 9.62, 4.45], [11.35, 9.27, 7.07], [11.03, 5.2, 10.45], [4.68, 6.06, 10.95], [11.32, 5.71, 1.97], [6.59, 6.66, 1.24], [9.58, 0.6, 5.36], [5.32, 2.59, 3.36], [0.08, 2.56, 1.66], [1.84, 7.68, 6.47], [2.54, 7.5, 11.01], [3.86, 11.09, 7.8], [4.92, 2.06, 7.68], [7.32, 0.71, 4.03], [9.49, 2.96, 6.6], [5.11, 0.8, 5.26], [6.21, 4.98, 3.97], [7.57, 10.51, 6.14], [8.98, 11.02, 10.87], [5.52, 4.82, 6.54], [4.69, 0.13, 1.31], [8.06, 8.68, 1.86], [9.33, 0.6, 8.42], [0.52, 2.28, 6.82], [1.57, 0.74, 8.69], [2.98, 10.86, 3.3], [9.67, 2.8, 3.58], [6.89, 2.91, 5.42], [3.34, 7.42, 2.13], [2.16, 0.9, 1.42], [6.28, 10.93, 10.25], [5.17, 4.47, 1.54], [2.26, 0.09, 5.89], [1.5, 2.49, 10.87], [0.89, 8.09, 1.49], [4.04, 7.29, 5.03], [2.81, 9.77, 0.93], [9.33, 6.09, 8.04], [3.13, 2.74, 6.07], [0.44, 1.18, 4.19]], "Si": [[0.94, 1.61, 0.66], [7.79, 7.59, 0.7], [5.07, 4.18, 3.11], [8.93, 6.54, 6.53], [8.32, 11.18, 4.87], [5.82, 5.47, 0.47], [3.9, 7.23, 10.17], [6.71, 4.55, 5.46], [6.47, 3.45, 10.02], [2.72, 11.07, 8.93], [9.93, 2.59, 2.0], [9.36, 9.21, 2.65], [2.43, 8.21, 1.01], [9.37, 10.73, 9.32], [9.94, 11.42, 0.67], [0.41, 9.13, 8.63], [3.19, 11.13, 1.73], [6.17, 1.76, 4.49], [7.54, 9.29, 7.18], [0.18, 7.16, 2.59]], "Ti": [[5.08, 0.55, 11.02], [6.31, 9.23, 9.68], [3.83, 0.95, 6.48], [9.26, 2.41, 8.31], [3.11, 6.56, 3.7], [1.11, 2.43, 9.11], [3.45, 6.89, 6.77], [11.0, 5.91, 8.78], [1.53, 11.21, 4.37], [10.2, 5.29, 0.6]]}}, "density": {"method": "The volume that VASP's r²SCAN+rVV10 gave after the learned potential's quench.", "known_error": "It was 4% from the measured density (root mean square) in 45 oxide glasses and dense films.", "g_per_cm3": 2.8}, "thermal_conductivity": {"method": "Calculated by the harmonic theory of Allen and Feldman, in r²SCAN+rVV10 without spin, by our plane-wave PAW DFT code. That relaxed the cell's atoms again at its volume, to 0.003 eV/Å, and found its force constants by perturbation theory, at 500 eV and Γ. They were interpolated to 4×4×4 wavevectors, with the long-ranged forces of the Born charges. A mode's diffusivity sums its couplings to the others by the heat flux, and we gave that sum's delta function a Gaussian's standard deviation of 1.3 meV, which is four spacings of the lower half of the modes. The modes have Bose–Einstein statistics, and the structure is frozen at every temperature. Anharmonicity, the long free paths of sound waves, any electrons' heat and a film's interfaces are left out.", "known_error": "It usually reads low, and it failed its check on films. For about 55 bulk oxide glasses at room temperature, it gave a median 0.8 of the measured value, and 0.65 to 1.1 for eight in ten. About a quarter of those were measured as diffusivities, which we multiplied by our own heat capacities. For 19 oxide and nitride films the median was 0.8 too, but that range was 0.5 to 1.6, and it predicted the changes between one laboratory's films no better than assuming none. In–Zn and In–Ga–Zn oxides read 0.45 to 0.75, and no oxide of Hf or Zr could be checked. Other temperatures are nearly unchecked, and the cold values can be much lower still, as Si₃N₄'s was at 100 K.", "at_300_k_w_per_m_k": 0.797, "along_x_y_and_z_at_300_k_w_per_m_k": [0.726, 0.868, 0.797], "by_temperature_w_per_m_k": {"100 K": 0.425, "150 K": 0.569, "200 K": 0.668, "250 K": 0.741, "300 K": 0.797, "400 K": 0.875, "500 K": 0.924, "600 K": 0.956}}, "dielectric_response": {"method": "Perturbation theory in r²SCAN+rVV10 by our DFT code, on a shifted 2×2×2 mesh, with the ions' part from the harmonic modes at Γ. One soft mode can dominate that part in a cell.", "known_error": "These weren't themselves checked against measurements. In 356 oxide cells both constants were a median 2% above those of a method in VASP, whose static constant erred by about 25% against measured oxides. That one was 1.6 to 1.8 times too high for five of nine films with much La or Zr, and only 0.4 to 0.6 of the four highest measured constants, those of Nb₂O₅, SrTa₂O₆, LaLuO₃ and a bismuth borate.", "electronic_dielectric_constant": 2.94, "static_dielectric_constant": 6.9, "mean_born_charges_e": {"Nb": 5.18, "O": -1.92, "Si": 3.64, "Ti": 4.08}}, "run_times": ["r²SCAN+rVV10 relaxation, perturbation theory with a field and Allen–Feldman sums in our DFT code (104 atoms): 550 s on 16 vCPUs (AMD EPYC)."]}